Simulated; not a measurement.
{"material": "amorphous Sb₄₅Ge₁₈S₃₁Se₆", "family": "infrared chalcogenide glasses", "design": {"base": "Sb", "second": "S", "second_percent": 31, "third": "Ge", "third_percent": 18, "fourth": "Se", "fourth_percent": 6}, "nominal_atomic_percent": {"Ge": 18.0, "S": 31.0, "Sb": 45.0, "Se": 6.0}, "method": "One cell of this glass, which learned potentials quenched from the melt and DFT then relaxed. One cell's values scatter about the glass's. The melts were cooled under a load, which was chosen to bring six trial glasses near their measured densities. So fast a quench leaves more disorder than a real glass has, and the composition may really crystallise or unmix. VASP then calculated the cells in r²SCAN+rVV10 at one k-point, without spin. A cell counts as relaxed if no force is over 0.15 eV/Å. A learned potential proposes how the ions follow a strain or a field, and directions in which it slides are pinned. That can leave one cell's modulus a fifth too high. The moduli are Voigt's averages, an upper bound. Neighbours are counted within 0.4 Å of the sum of their covalent radii but not across four-membered rings, and their means are over the atoms. The mean bond length averages each kind of bond's median. The formation energy is from the elements' crystals and molecules, whose runs had their own cutoff and k-meshes, with no correction. The electrons' responses are plain r²SCAN's. The spectrum is of independent electrons on a finer mesh, with the empty bands raised by HSE06's shift. Tauc's line is fitted where α is 100,000 to 400,000 per cm. The index is at 1550 nm, from that spectrum alone. The index leaves out the defects' absorption, below the Tauc gap or under 0.25 eV in r²SCAN. A nearly gapless cell's index can be a fifth from the others'.", "check_against_measurements": {"summary": "Against measurements on chalcogenide films and glasses, this method's mean error, and its root-mean-square error in a change, were: density 3% low and 4% (32 cases, and 1 with no value); Young's modulus 14% low and 20% (32 cases); index 7% high and 11% (18 cases); dielectric constant κ 4% high and 24% (8 cases, and 2 with no value); Tauc gap 22% low and 29% (27 cases). Over amorphous materials of all sorts, they were 1% high and 2% for 50 bond lengths, and 1% high and 13% for 53 coordination numbers. Between like materials the Tauc gap did no better than predicting no change. There were too few cases to judge dielectric constant κ. No formation energy or thermal conductivity was compared.", "properties": {"density": {"bar": "met", "least_change_taken_as_resolved": "10%"}, "Young's modulus": {"bar": "missed, with an error in a change of 20%, against a bar of 13% and 44% for predicting no change", "least_change_taken_as_resolved": "22%"}, "refractive index": {"bar": "missed, with an error in a change of 11%, against a bar of 3.5% and 22% for predicting no change", "least_change_taken_as_resolved": "13%"}, "mean bond length": {"bar": "missed, with an error in a change of 2.7% among films, against a bar of 2% and 22% for predicting no change", "least_change_taken_as_resolved": "4%"}, "mean coordination number": {"bar": "missed, with an error in a change of 13% (15% among films), against a bar of 10% and 69% for predicting no change", "least_change_taken_as_resolved": "17%"}}, "failed": {"Tauc gap, between like materials": "an error in a change of 29%, against a bar of 9% and 24% for predicting no change"}}, "atoms_in_the_cell": {"Ge": 18, "S": 30, "Sb": 44, "Se": 6}, "density_g_per_cm3": 4.693, "youngs_modulus_gpa": 25.159, "mean_coordination": 2.837, "mean_bond_length_angstrom": 2.582, "formation_energy_ev_per_atom": -0.067, "static_dielectric_constant": 25.674, "refractive_index": 3.939, "tauc_gap_ev": 0.734, "bulk_modulus_gpa": 19.269, "shear_modulus_gpa": 9.81, "electronic_dielectric_constant": 15.679, "hse06_gap_between_levels_at_gamma_ev": 0.823, "failures": [], "structure_from_the_learned_potential": {"cubic_cell_side_angstrom": 14.137, "positions_angstrom": {"Ge": [[12.413, 3.364, 8.433], [11.807, 10.636, 7.777], [1.765, 2.424, 1.469], [13.264, 8.981, 8.829], [0.736, 1.906, 12.054], [5.585, 2.964, 9.41], [4.888, 7.959, 9.847], [6.802, 14.081, 11.541], [1.619, 0.348, 8.446], [2.502, 13.22, 4.943], [12.754, 0.524, 6.381], [5.724, 1.572, 6.106], [4.79, 3.589, 3.343], [9.227, 12.675, 13.319], [10.599, 6.272, 2.471], [9.85, 9.225, 0.678], [13.164, 12.328, 6.802], [1.788, 14.076, 13.17]], "S": [[11.586, 1.13, 8.178], [6.868, 4.236, 2.786], [6.409, 0.822, 9.493], [10.422, 4.27, 7.486], [0.462, 2.432, 3.259], [13.572, 9.652, 10.946], [10.876, 11.688, 9.542], [12.846, 1.068, 11.533], [9.049, 7.081, 1.096], [9.801, 6.208, 4.563], [3.279, 13.315, 7.171], [4.373, 4.996, 4.999], [10.424, 1.834, 13.829], [13.207, 5.028, 5.201], [12.416, 7.559, 2.276], [2.514, 0.367, 1.129], [3.414, 13.407, 11.812], [9.018, 13.671, 11.335], [11.47, 12.314, 13.382], [7.762, 2.477, 6.28], [11.483, 9.032, 13.296], [6.353, 13.548, 6.332], [10.944, 6.387, 10.569], [0.378, 12.385, 8.618], [9.713, 13.306, 5.155], [4.305, 2.552, 7.541], [4.755, 1.477, 4.059], [11.419, 4.247, 1.994], [0.74, 1.247, 6.463], [3.479, 3.902, 1.56]], "Sb": [[5.54, 5.316, 12.927], [8.861, 0.459, 1.052], [4.058, 10.953, 4.533], [0.312, 11.411, 4.716], [6.361, 1.318, 13.833], [10.941, 4.021, 5.144], [8.515, 0.222, 7.232], [11.422, 0.542, 3.995], [14.061, 8.588, 5.13], [9.473, 7.865, 7.956], [0.497, 5.753, 10.734], [12.674, 7.021, 13.926], [5.788, 11.671, 10.951], [12.579, 12.316, 2.641], [11.548, 4.015, 11.064], [10.428, 10.303, 3.092], [6.867, 10.705, 5.059], [3.746, 11.354, 8.776], [6.324, 8.116, 3.822], [6.869, 5.415, 4.956], [7.983, 10.263, 13.162], [8.2, 12.159, 3.028], [2.609, 9.058, 10.795], [5.242, 8.718, 1.162], [13.765, 4.779, 2.829], [2.854, 10.034, 2.085], [3.948, 8.211, 5.441], [7.695, 11.257, 8.932], [7.878, 3.679, 13.219], [5.762, 9.48, 7.836], [13.105, 12.076, 10.93], [3.325, 11.088, 12.834], [4.217, 3.063, 11.687], [7.515, 4.81, 8.958], [12.407, 0.448, 13.92], [1.451, 8.971, 7.582], [1.637, 6.12, 8.056], [2.427, 6.826, 12.606], [2.011, 7.6, 3.415], [1.786, 3.288, 10.046], [12.054, 6.674, 8.424], [9.482, 9.559, 10.348], [7.011, 6.831, 10.988], [8.925, 2.939, 10.63]], "Se": [[0.717, 11.947, 13.41], [0.82, 8.202, 14.127], [10.078, 9.847, 6.404], [4.148, 6.01, 8.632], [0.439, 3.428, 13.896], [6.439, 11.068, 1.053]]}}, "structure_relaxed_by_dft": {"cubic_cell_side_angstrom": 14.205, "positions_angstrom": {"Ge": [[12.458, 3.25, 8.645], [11.88, 10.484, 7.485], [1.792, 2.401, 1.345], [13.316, 9.003, 8.831], [0.657, 2.08, 12.046], [5.665, 2.963, 9.472], [4.875, 7.889, 9.907], [6.868, 0.019, 11.613], [1.38, 0.378, 8.56], [2.927, 13.218, 5.398], [12.806, 0.449, 6.433], [5.847, 1.614, 6.103], [4.779, 3.711, 3.399], [9.268, 12.715, 13.382], [10.687, 6.242, 2.645], [9.965, 9.283, 0.86], [13.265, 12.286, 6.665], [1.919, 0.131, 12.787]], "S": [[11.616, 1.018, 8.243], [6.863, 4.399, 2.959], [6.444, 0.801, 9.524], [10.523, 4.2, 7.66], [0.484, 2.255, 3.145], [13.346, 9.885, 10.892], [10.749, 11.693, 9.017], [12.824, 1.229, 11.577], [9.147, 7.143, 1.296], [9.839, 6.116, 4.721], [3.346, 13.42, 7.699], [4.259, 5.139, 5.006], [10.454, 1.745, 14.0], [13.272, 4.787, 5.332], [12.527, 7.485, 2.389], [2.551, 0.392, 0.781], [3.531, 14.203, 11.339], [9.055, 13.633, 11.352], [11.484, 12.345, 13.448], [7.919, 2.431, 6.318], [11.573, 9.086, 13.522], [6.357, 13.646, 6.383], [11.12, 6.508, 10.849], [0.322, 12.356, 8.588], [9.85, 13.234, 5.38], [4.458, 2.652, 7.528], [4.819, 1.567, 4.092], [11.456, 4.176, 2.132], [0.676, 1.232, 6.472], [3.483, 3.921, 1.566]], "Sb": [[5.586, 5.455, 12.975], [8.775, 0.412, 1.008], [4.502, 11.231, 4.232], [0.617, 11.605, 4.638], [6.346, 1.415, 13.861], [10.947, 3.928, 5.273], [8.499, 0.207, 7.4], [11.43, 0.493, 4.095], [0.057, 8.814, 5.1], [9.383, 7.865, 8.043], [0.525, 5.698, 10.361], [12.524, 6.929, 14.062], [5.857, 11.766, 11.321], [12.811, 12.525, 2.67], [11.609, 4.055, 11.269], [10.74, 10.521, 3.179], [7.072, 10.49, 5.42], [3.546, 11.655, 9.581], [6.445, 8.133, 3.811], [6.756, 5.585, 5.18], [8.062, 10.308, 13.442], [8.387, 12.163, 3.401], [2.627, 8.714, 11.093], [5.047, 8.934, 0.724], [13.826, 4.636, 2.945], [2.684, 10.099, 1.807], [3.94, 8.518, 5.159], [7.464, 11.319, 8.986], [7.902, 3.83, 13.496], [5.281, 9.777, 8.068], [12.955, 12.318, 10.695], [3.542, 10.549, 13.125], [4.233, 3.153, 11.754], [7.625, 4.792, 9.128], [12.526, 0.363, 13.936], [1.522, 9.037, 7.627], [1.819, 6.173, 7.797], [2.191, 6.34, 12.633], [1.972, 7.69, 3.218], [1.874, 3.226, 9.996], [11.97, 6.707, 8.567], [9.547, 9.785, 10.193], [7.075, 6.888, 11.034], [8.977, 3.018, 10.93]], "Se": [[0.539, 12.431, 12.885], [0.622, 8.045, 13.868], [10.295, 9.361, 6.126], [4.328, 6.064, 8.41], [0.398, 3.531, 13.954], [6.575, 11.119, 1.227]]}}, "run_times": ["melt and quench on a learned NEP in LAMMPS, and an anneal on PET-MAD-S 1.6, 6 runs (98 to 102 atoms): 1,032 to 1,247 s each on 4 vCPUs (AMD EPYC).", "r²SCAN+rVV10 relaxation in VASP, 6 runs (98 to 102 atoms): 370 to 1,856 s each on 16 vCPUs (AMD EPYC, Intel Xeon).", "r²SCAN response to a field in VASP, 3 runs (98 to 102 atoms): 1,560 to 8,437 s each on 16 vCPUs (AMD EPYC, Intel Xeon).", "r²SCAN+rVV10 force constants in VASP, 3 runs (98 to 102 atoms): 547 to 672 s each on 16 vCPUs (AMD EPYC, Intel Xeon).", "r²SCAN+rVV10 elastic constants in VASP, 6 runs (98 to 102 atoms): 800 to 1,206 s each on 16 vCPUs (AMD EPYC, Intel Xeon).", "HSE06 levels in VASP, 4 runs (98 to 102 atoms): 152 to 298 s each on 16 vCPUs (AMD EPYC, Intel Xeon).", "r²SCAN optical spectrum in VASP, 4 runs (98 to 102 atoms): 427 to 944 s each on 16 vCPUs (AMD EPYC).", "r²SCAN response to a field in VASP, with no result: 3,586 s on 16 vCPUs (Intel Xeon)."]}